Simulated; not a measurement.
{"property": "formation energy and charge levels of a defect in a 2D semiconductor or insulator", "host": "monolayer PtSe₂ (1T)", "formula": "PtSe2", "defect": "an adatom of Cu", "symbol": "Cu_ad", "series": ["Adatoms on monolayer PtSe₂, with what is put in changing", "Monolayers with Cu as an adatom, with the host changing"], "method": "Plane-wave PAW DFT in our DFT code, on a free-standing monolayer that repeats only in its plane, with no symmetry and no vibrations. r²SCAN+rVV10 made 88 rough relaxations in a cell of 36 sites at one k-point, from different sites, remade bonds, random moves and net spins, and from the lowest neutral shapes among 120 relaxations in the learned potential PET-MAD and in another. r²SCAN+rVV10 relaxed the lowest few at each charge in the main cell of 75 sites at Γ, and HSE06, which has no dispersion here, relaxed the lowest few of those, and each charge's shape at the next. r²SCAN+rVV10 also tried HSE06's lowest. rev-vdW-DF2 relaxed only r²SCAN+rVV10's lowest, or failing that HSE06's. Each of these three functionals has its own lattice, which is held. Forces were brought under 0.025 eV/Å. The charges from −2 to +2 were tried. The screened hybrid is a single point on HSE06's structure. It is r²SCAN with a share of exact exchange that follows the sheet's calculated screening, from 6% at short range to 100% at long range. Spin–orbit coupling is only in the values that name it, which are single points with any moment along the normal. Each listed charge's lowest state in the main cell was tested by our DFT code's search for lower electronic states. A charged cell is corrected to a lone defect by our own form of the dielectric-slab correction (after Komsa and others, Phys. Rev. X 4, 031044), with r²SCAN+rVV10's static polarisabilities and the far atoms' potentials.", "lab_check_and_known_error": "This kind missed its lab check for levels, sites and ionisation energies, and passed it for the type of doping. The levels were measured by tunnelling in Mo and W dichalcogenides on substrates, while these sheets are free, and are themselves uncertain by 0.1 to 0.35 eV. With spin–orbit shifts added, HSE06's one-electron levels missed 21 measured depths by 0.30 eV on average (14% of the gap, against a mark of 10%), mostly by being shallower, and ordered 87% of clearly different pairs rightly. Its charge transition levels missed 12 by 0.29 eV (15%), the screened hybrid's by 0.27 (14%), and both ordered only 55% rightly. HSE06 had the measured type of doping in 24 of 26 cases, and the site, shape or spin in 10 of 14, some of them measured on thicker crystals, and two hosts' ionisation energies missed by 3% on average. Before doubtful measurements were set aside those were 25 of 29, 10 of 15 and, for three hosts, 6%. No formation energy was checked against a measurement. In r²SCAN+rVV10, and mostly in Mo and W dichalcogenides, a cell about twice as large moved formation energies and levels by 0.02 eV on average (under 1% of the mean energy or gap), though a shallow carrier's can move by 0.2. In that functional VASP repeated 49 formation energies to 0.02 eV on average (0.7% of their mean size), and 99 levels to under 0.01 eV (0.3% of the gap). In 59 cases from across this kind, a search with three times the starts found an HSE06 state that was over 0.1 eV lower (4% of a typical gap) at 10 of 195 charges, by up to 0.85 eV, though at none in a Mo or W dichalcogenide.", "definitions": "A defect counts as named while its guests stay near their sites and no other atom leaves its own by most of a bond. Other defects of the same atoms, such as swaps, weren't searched in full. Charge transition levels are thermodynamic, between the lowest shapes and spins found at each charge, and include the weakly screened energy of charging a sheet in vacuum. Of the band gaps, only the screened hybrid's and G₀W₀'s have that energy too, so a level just beyond another method's edge (a negative depth) can be inside a free sheet's gap. The screened hybrid's depths can be a few tenths of an eV too large, as its gap is mostly wider than G₀W₀'s and lacks spin–orbit coupling. A substrate or a dielectric would narrow the gap, and make donors and acceptors shallower. A carrier spreads over the cell if its mean weight on the outer half of the atoms is over 60% of that on all. A charge that is only such a carrier isn't counted, and a method that doesn't hold a charge has no value for its levels. A defect that is positive at mid-gap acts as a donor, and one that is negative as an acceptor, while a neutral one may still be a deep trap. There two charges are given where a level lies within 0.1 eV, and a neutral defect's spread carrier counts as given up. The screening length is 2π times the in-plane polarisability. One-electron levels are Kohn–Sham eigenvalues above that method's valence band, aligned by the far atoms with no charge correction. They're among the ten bands on either side of the last filled one, less those that spread over the cell. Without spin or spin–orbit coupling each holds two electrons. HSE06's solid reservoirs have r²SCAN+rVV10's cells, which are scaled to its own minimum unless they hold layers, chains or molecules. In a limit that is rich in one of the host's elements, the monolayer sets the other's, and no further compound is considered. A method in which the monolayer is unstable against its elements has no such limits. Heights count from the bent sheet, and nearest atoms are in Å from the defect's middle, with z along the normal. Moments are Hirshfeld's. A small v is a vacancy.", "notes": ["HSE06 suits metals poorly, so its formation energies that rest on metallic Pt are less sure, though the levels don't rest on that. In HSE06, r²SCAN+rVV10 and rev-vdW-DF2 that metal has a cohesion of about 4.9, 6.1 and 5.9 eV an atom.", "At the charge +2, r²SCAN+rVV10 didn't hold a further hole at the defect.", "In r²SCAN+rVV10 the level to the charge -2 lies well inside the conduction band, and isn't listed."], "host_values": {"lattice_constants_Å": {"HSE06": [3.692], "r²SCAN+rVV10": [3.684], "rev-vdW-DF2": [3.719]}, "bonds_in_HSE06_Å": {"Pt–Se": [2.5]}, "band_gap_eV": {"HSE06": 1.98, "screened hybrid": 2.47, "r²SCAN+rVV10": 1.57, "rev-vdW-DF2": 1.3, "r²SCAN+rVV10 with spin–orbit coupling": 1.4, "G₀W₀ from r²SCAN, on HSE06's structure": 2.35}, "valence_band_from_the_vacuum_eV": {"HSE06": -6.13, "screened hybrid": -6.44, "r²SCAN+rVV10": -5.95, "rev-vdW-DF2": -5.86, "r²SCAN+rVV10 with spin–orbit coupling": -5.75}, "static_screening_length_in_r²SCAN+rVV10_Å": 45.9, "formation_energy_eV_per_formula_unit": {"HSE06": -1.55, "r²SCAN+rVV10": -1.06, "rev-vdW-DF2": -0.88}}, "formation_energy_when_neutral_eV": {"from fcc Cu": {"HSE06": 1.58, "r²SCAN+rVV10": 1.9, "rev-vdW-DF2": 1.8}}, "energy_released_as_the_free_neutral_atom_joins_the_sheet_eV": {"HSE06": 1.5, "r²SCAN+rVV10": 2.23, "rev-vdW-DF2": 1.8}, "charge_with_the_Fermi_level_at_mid_gap": {"HSE06": "+1 or 0", "screened hybrid": "+1 or 0", "r²SCAN+rVV10": "+1 or 0", "rev-vdW-DF2": "+1 or 0"}, "charges_stable_within_the_gap": {"HSE06": [1, 0, -1], "screened hybrid": [1, 0, -1]}, "charge_transition_levels": [{"transition": "(+1/0)", "from_the_vacuum_eV": {"HSE06": -5.07, "screened hybrid": -5.21, "r²SCAN+rVV10": -5.21, "rev-vdW-DF2": -5.22, "r²SCAN+rVV10 with spin–orbit coupling": -5.2}, "above_the_valence_band_eV": {"HSE06": 1.06, "screened hybrid": 1.24, "r²SCAN+rVV10": 0.74, "rev-vdW-DF2": 0.64, "r²SCAN+rVV10 with spin–orbit coupling": 0.56}, "below_the_conduction_band_eV": {"HSE06": 0.92, "screened hybrid": 1.24, "r²SCAN+rVV10": 0.83, "rev-vdW-DF2": 0.66, "r²SCAN+rVV10 with spin–orbit coupling": 0.84}}, {"transition": "(0/-1)", "caution": "Some of these results are doubtful; see the notes after them.", "from_the_vacuum_eV": {"HSE06": -4.49, "screened hybrid": -4.6, "r²SCAN+rVV10": -4.6, "rev-vdW-DF2": -4.71, "r²SCAN+rVV10 with spin–orbit coupling": -4.59}, "above_the_valence_band_eV": {"HSE06": 1.64, "screened hybrid": 1.84, "r²SCAN+rVV10": 1.35, "rev-vdW-DF2": 1.15, "r²SCAN+rVV10 with spin–orbit coupling": 1.16}, "below_the_conduction_band_eV": {"HSE06": 0.34, "screened hybrid": 0.64, "r²SCAN+rVV10": 0.23, "rev-vdW-DF2": 0.15, "r²SCAN+rVV10 with spin–orbit coupling": 0.23}, "notes_on_the_results": {"caution": ["At the charge -1 the adatom has sunk in and pushed the atom under it towards the other face, nearly as a split interstitial, so this level may join two forms."]}}], "agreement_of_the_methods": "HSE06, r²SCAN+rVV10 and rev-vdW-DF2 agree on the sign of the formation energy from the elements, and span 0.32 eV, or 17% of the largest. HSE06, screened hybrid, r²SCAN+rVV10 and rev-vdW-DF2 agree on its charge at mid-gap, though a level lies close to there. From the vacuum, the 4 functionals' (+1/0) levels span 0.15 eV, or 8% of HSE06's gap. From the vacuum, the 4 functionals' (0/-1) levels span 0.22 eV, or 11% of HSE06's gap.", "states": [{"charge": 1, "method": "HSE06", "net_spin_μB": 0, "structure": "One Cu lies 1.29 Å beyond the sheet's outer plane of atoms, in line with a site of Pt along the normal, with 3 Se at 2.46 Å and 1 Pt at 2.69 Å.", "Bader_charges_e": ["Cu +0.50"], "one_electron_levels_in_the_gap_eV": {"HSE06": ["1.69: empty, 52% on Se, 36% on Pt, 11% on Cu"], "r²SCAN+rVV10 with spin–orbit coupling": ["1.08 (×2): empty", "1.33 (×4): empty"]}, "charge_correction_eV": 0.81, "nearest_atoms": ["Cu 0.00 0.00 2.58", "Se -1.82 -1.05 1.30", "Se 1.82 -1.05 1.30", "Se 0.00 2.11 1.30", "Pt 0.00 0.00 -0.11"], "next_states_found": [{"higher_by_eV": {"HSE06": 0.16}, "net_spin_μB": 0, "structure": "One Cu lies 1.39 Å beyond the sheet's outer plane of atoms, in line with a site of Se on the sheet's far side along the normal, with 3 Se at 2.49 Å."}]}, {"charge": 0, "method": "HSE06", "net_spin_μB": 1, "structure": "One Cu lies 0.95 Å beyond the sheet's outer plane of atoms, with 3 Se at 2.30 and 2.55 (×2) Å and 1 Pt at 2.54 Å. Of the host's atoms, these have drawn apart: Pt–Se from 2.50 to 3.40 Å.", "largest_moments_μB": ["Pt 0.36", "Se 0.33", "Se 0.06"], "Bader_charges_e": ["Cu +0.42"], "one_electron_levels_in_the_gap_eV": {"HSE06": ["0.57: up, filled, 61% on Se, 33% on Pt, 6% on Cu", "1.90: up, empty, 55% on Se, 38% on Pt, 7% on Cu", "0.08: down, filled, 79% on Se, 11% on Pt, 9% on Cu", "1.71: down, empty, 57% on Se, 39% on Pt", "1.93: down, empty, 55% on Se, 38% on Pt, 7% on Cu"], "r²SCAN+rVV10 with spin–orbit coupling": ["0.07 (×2): filled", "0.52: filled", "1.07: empty", "1.31 (×2): empty"]}, "nearest_atoms": ["Cu 0.00 0.00 2.26", "Se 1.95 -1.13 1.78", "Pt -0.43 0.25 -0.23", "Se -2.18 -0.81 1.22", "Se -0.39 2.30 1.22"], "next_states_found": [{"higher_by_eV": {"HSE06": 0.07}, "net_spin_μB": 1, "structure": "One Cu lies 1.36 Å beyond the sheet's outer plane of atoms, in line with a site of Se on the sheet's far side along the normal, with 3 Se at 2.47 Å."}, {"higher_by_eV": {"HSE06": 0.19}, "net_spin_μB": 1, "structure": "One Cu lies 1.33 Å beyond the sheet's outer plane of atoms, in line with a site of Pt along the normal, with 3 Se at 2.48 Å and 1 Pt at 2.72 Å."}]}, {"charge": -1, "method": "HSE06", "net_spin_μB": 0, "structure": "One Cu lies 0.38 Å beyond the sheet's outer plane of atoms, with 3 Se at 2.31 (×2) and 2.56 Å and 1 Pt at 2.63 Å. Of the host's atoms, these have drawn apart: Pt–Se from 2.50 to 3.68 Å (×2). The sheet bends by 0.2 Å across the cell.", "Bader_charges_e": ["Cu +0.37"], "one_electron_levels_in_the_gap_eV": {"HSE06": ["0.31: filled, 61% on Se, 21% on Pt, 18% on Cu", "0.47 (×2): filled, 65% on Se, 30% on Pt, 6% on Cu"], "r²SCAN+rVV10 with spin–orbit coupling": ["0.23 (×2): filled", "0.37 (×2): filled", "0.51 (×2): filled", "1.37 (×2): empty"]}, "charge_correction_eV": 0.76, "nearest_atoms": ["Cu 0.00 0.00 1.58", "Se 2.18 -0.77 1.61", "Se -2.18 -0.77 1.61", "Se 0.00 2.44 0.80", "Pt 0.00 0.73 -0.95", "Se 0.00 -1.70 -1.44", "Pt 1.86 -2.68 0.02", "Pt -1.86 -2.68 0.02", "Se 0.00 -3.74 1.28"], "next_states_found": [{"higher_by_eV": {"HSE06": 0.1}, "net_spin_μB": 0, "structure": "One Cu lies 0.86 Å beyond the sheet's outer plane of atoms, with 3 Se at 2.29, 2.56 and 2.58 Å and 1 Pt at 2.51 Å. Of the host's atoms, these have drawn apart: Pt–Se from 2.50 to 3.58 Å. The sheet bends by 0.2 Å across the cell."}, {"higher_by_eV": {"HSE06": 0.48}, "net_spin_μB": 2, "structure": "One Cu lies 0.97 Å beyond the sheet's outer plane of atoms, in a hollow, with 3 Se at 2.32, 2.52 and 2.54 Å and 1 Pt at 2.55 Å. Of the host's atoms, these have drawn apart: Pt–Se from 2.50 to 3.36 Å."}]}], "lowest_neutral_shapes_of_the_search": [{"method": "r²SCAN+rVV10, roughly, in the small cell", "above_the_lowest_eV": 0.0, "net_spin_μB": 1, "structure": "One Cu lies 0.86 Å beyond the sheet's outer plane of atoms, in a hollow, with 3 Se at 2.27 and 2.47 (×2) Å and 1 Pt at 2.49 Å. Of the host's atoms, these have drawn apart: Pt–Se from 2.51 to 3.41 Å."}, {"method": "r²SCAN+rVV10, roughly, in the small cell", "above_the_lowest_eV": 0.1, "net_spin_μB": 1, "structure": "One Cu lies 1.22 Å beyond the sheet's outer plane of atoms, in line with a site of Se on the sheet's far side along the normal, with 3 Se at 2.38 and 2.40 (×2) Å."}, {"method": "r²SCAN+rVV10, roughly, in the small cell", "above_the_lowest_eV": 0.14, "net_spin_μB": 1, "structure": "One Cu lies 1.22 Å beyond the sheet's outer plane of atoms, in line with a site of Pt along the normal, with 3 Se at 2.41 Å and 1 Pt at 2.64 Å."}, {"method": "r²SCAN+rVV10, roughly, in the small cell", "above_the_lowest_eV": 0.41, "net_spin_μB": 1, "structure": "One Cu lies 0.28 Å beyond the sheet's outer plane of atoms, in a hollow, with 3 Se at 2.29 (×2) and 2.41 Å and 1 Pt at 2.63 Å. Of the host's atoms, these have drawn apart: Pt–Se from 2.51 to 3.75 Å and Pt–Se from 2.51 to 3.76 Å. The sheet bends by 0.1 Å across the cell."}], "run_times": ["r²SCAN+rVV10 single point in our DFT code (36 atoms): 16 s on 4 vCPUs (AMD EPYC).", "r²SCAN+rVV10 rough relaxations of the search, up to eight in turn, in our DFT code, 17 runs (37 atoms): 29 to 5,141 s each on 4 vCPUs (AMD EPYC, Intel Xeon).", "relaxations with a learned potential, and not DFT (37 atoms): 12 s on one shared H100.", "relaxations with the learned potential PET-MAD, and not DFT (37 atoms): 56 s on 16 vCPUs (Intel Xeon).", "r²SCAN+rVV10 single point in our DFT code, 5 runs (75 to 76 atoms): 33 to 103 s each on 16 vCPUs (AMD EPYC, Intel Xeon).", "r²SCAN+rVV10 relaxation in our DFT code, 11 runs (76 atoms): 61 to 886 s each on 16 vCPUs (AMD EPYC, AMD EPYC 9755, Intel Xeon).", "HSE06 single point in our DFT code (75 atoms): 15 s on one H200.", "HSE06 relaxation in our DFT code, 7 runs (76 atoms): 108 to 546 s each on 16 vCPUs (AMD EPYC, AMD EPYC 9755, Intel Xeon).", "HSE06 relaxation in our DFT code, 4 runs (76 atoms): 12 to 20 s each on one H100.", "HSE06 search for a lower electronic state in our DFT code, 4 runs (76 atoms): 24 to 41 s each on one H100.", "r²SCAN+rVV10 search for a lower electronic state in our DFT code, 4 runs (76 atoms): 226 to 1,818 s each on 16 vCPUs (Intel Xeon).", "screened hybrid single point in our DFT code (75 atoms): 23 s on one H200.", "screened hybrid single point with a search for a lower electronic state in our DFT code, 3 runs (76 atoms): 40 to 79 s each on one H100.", "rev-vdW-DF2 single point in our DFT code (75 atoms): 21 s on 16 vCPUs (AMD EPYC).", "rev-vdW-DF2 relaxation with a search for a lower electronic state in our DFT code, 3 runs (76 atoms): 76 to 184 s each on 16 vCPUs (Intel Xeon).", "r²SCAN+rVV10 spin–orbit single point in our DFT code (75 atoms): 12 s on one H100.", "r²SCAN+rVV10 spin–orbit single point with a search for a lower electronic state in our DFT code, 3 runs (76 atoms): 20 to 34 s each on one H100."]}